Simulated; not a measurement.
{"formula": "VCoRh", "space_group": "Cm", "property": "magnetic ground state among collinear orders", "method": {"name": "r²SCAN", "program": "dft", "known_error": "On metals of V to Ni other than oxides and halides in our tests, it told rightly whether a magnet has a net moment or is an antiferromagnet in 82 of 96, made strong magnets' net moments 14% too large on average, and gave moments to 13 of 22 that have no magnetic order. Its competing phases and elements may have used any of our builds. Put on one zero, their energies agreed within 0.13 meV per atom in nine of ten, but about one magnetic run in fifty ended in another state."}, "notes": ["The moments are spins alone, and a site's is that within a sphere whose radius is about 0.4 of its atom's shortest bond.", "A label such as V1 counts that element's sites, in the structure's order.", "Moments that are too large can reverse the polarisation's sign, as they do in iron.", "r²SCAN puts the magnetic metals Cr, Fe and Co too low in energy beside many of their compounds, so one that has been made can seem unstable, most of all where that element is among its competing phases.", "In our tests r²SCAN made most magnetic metals' net moments too large, a few by over half. A weak moment can be several times too large, and even a large one may not be real."], "caution": "Some of these results are doubtful; see the notes after them.", "structure": {"cell": {"a": 8.032, "b": 3.766, "c": 5.168, "beta": 105.33}, "sites": [["V", "2a", 0, 0, 0], ["V", "2a", 0.3051, 0, 0.6104], ["Co", "2a", 0.3261, 0, 0.1332], ["Co", "2a", 0.6472, 0, 0.2934], ["Rh", "2a", 0.6597, 0, 0.8076], ["Rh", "2a", 0.9753, 0, 0.4755]], "relaxed_in": "r²SCAN", "starting_structure": "a calculated one from the Alexandria database"}, "values": {"magnetic_order": "ferrimagnetic", "kind_of_order_is_decided_in_this_method": true, "net_moment_μB_per_formula_unit": 0.61, "magnetisation_T": 0.19, "site_moments_μB": {"V1": -0.93, "V2": -0.64, "Co1": 1.4, "Co2": 1.73, "Rh2": 0.12}, "spin_polarisation_at_fermi_level_percent": -38, "list_of_orders": [{"order": "the ground state's order (spins opposed in none of the Co1–Co2 pairs at 2.49 Å, all of the Co2–V1 pairs at 2.51 Å, all of the Co1–V2 pairs at 2.52 Å, all of the Co2–V2 pairs at 2.60 Å and all of the Co1–V2 pairs at 2.66 Å)", "energy_meV_per_magnetic_atom": 0}, {"order": "spins opposed in none of the Co1–Co2 pairs at 2.49 Å, all of the Co2–V1 pairs at 2.51 Å, all of the Co1–V2 pairs at 2.52 Å, all of the Co2–V2 pairs at 2.60 Å and none of the Co1–V2 pairs at 2.66 Å (0.2 to 0.5 μB on V)", "energy_meV_per_magnetic_atom": 16.7}, {"order": "spins opposed in none of the Co1–Co2 pairs at 2.49 Å and half of the Co2–V1 pairs at 2.51 Å (0.2 μB on only half of the V)", "energy_meV_per_magnetic_atom": 34}, {"order": "spins opposed in all of the Co1–Co2 pairs at 2.49 Å, all of the Co2–V1 pairs at 2.51 Å, all of the Co1–V2 pairs at 2.52 Å, all of the Co2–V2 pairs at 2.60 Å and all of the Co1–V2 pairs at 2.66 Å (0.4 to 0.7 μB on V)", "energy_meV_per_magnetic_atom": 34}]}, "ground_state": {"method": "r²SCAN", "program": "dft", "energy_above_hull_meV_per_atom": 64}, "notes_on_the_results": {"notes": ["By their coarse meshes of k-points, the list's energies can be several meV off.", "The polarisation is averaged over about 0.1 eV, and is negative since it favours the minority spin.", "Spins are parallel out to 2.49 Å, and opposed in all of the Co2–V1 pairs at 2.51 Å and in all of the Co1–V2 pairs at 2.52 Å.", "This is the lowest state found from 36 collinear starts. The list's distances and energies, per V or Co atom, are from rougher runs with fewer k-points, on the structure relaxed from parallel spins. Some spins of a parallel start turned over by themselves, so there is no relaxed parallel state to compare with. The list leaves out further states, from +36 up."]}}